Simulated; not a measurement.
{"material": "Yb on AlSb(001)", "family": "semiconductors under one contact", "design": {"semiconductor": "AlSb", "face": "(001)", "contact": "Yb"}, "name": "Yb on AlSb(001)", "semiconductor": "AlSb", "semiconductor_face": "(001)", "contact": "Yb", "contact_structure": "fcc", "contact_space_group": "Fm-3m", "spin": "none, so any magnetic order is left out", "terminating_element": null, "segregated_element": null, "method": "Periodic cells of alternating semiconductor and contact, each with two interfaces and its own orientation of the contact, which takes the strain. The learned potential PET-MAD chose each cell's endings and arrangement. Our DFT code then relaxed all but the semiconductor's middle in r²SCAN (PAW, 480 eV). A barrier joins r²SCAN's Fermi level to the bulk's HSE06 band edges through the electrostatic potential in that middle, with spin–orbit coupling in the valence edge. It and the interface energy are means of the cell's two interfaces. The interface energy is against the bulk semiconductor and the strained contact, whose strain energy is r²SCAN's, at the chemical potentials given, which are in the middle of any range that is left free, and against the pure element for any added atoms. What any stress in that crystal adds to their difference is taken out. The comparison with measurements doesn't test that strain energy. The interface energy with no reservoir has each cell at the potentials that favour it least, of those that the two crystals allow. A relaxation has settled once its forces are under 0.12 eV/Å and the next step promises under 0.03 eV, or once they are under 0.35 eV/Å and two steps have gained under 0.03 eV.", "check_against_measurements": {"summary": "The calculated electron barriers were compared with 84 published values, for cleanly laid metals and a few silicides on 16 semiconductors, and their difference between two semiconductors under one contact was 0.42 eV off (root mean square), or 0.38 eV without two partly finished cases. Diamond, SiC, GaN and ZnO were then set aside, as their barriers had been 0.6 to 1.2 eV off in separate checks of changing the contact, and on the other eleven it was 0.30 eV off, against 0.58 eV for predicting none, with barriers that were 0.16 eV too low on average, and nearly 0.4 eV on ZnS, ZnTe and CdTe. The difference between two contacts on one III–V crystal was worse than predicting none, and so was that between two nitrides or other such compounds on Si or Ge. On Ge, counting a later comparison, six of the seven contacts that were calculated under 0.35 eV measure 0.49 to 0.60. The ordered alloys, InAs, GaSb, AlSb, AlP, BP, BAs, BeTe, CdSe, the polar faces of CdS, compound contacts on any of these but Si and Ge, hole barriers, interface energies and the effect of changing the face are unchecked.", "properties": {"electron barrier": {"bar": "missed, with an error in a change of 0.42 eV, against a bar of 0.40 and 1.50 for predicting no change, once two partly finished cases are counted", "least_change_taken_as_resolved": "0.45 eV"}}, "failed": {"a barrier's change between two contacts on one III–V crystal": "an error in a change of 0.22 eV, against a bar of 0.40 and 0.17 for predicting no change", "a barrier's change between two nitrides or other such compounds on Si or Ge": "an error in a change of 0.36 eV, against a bar of 0.40 and 0.26 for predicting no change"}}, "notes": ["every interface is clean and at 0 K; the search lets the outer 3 to 4 Å of each crystal mix, which for a reactive metal can take up most or all of the contact, as that may be only 11 Å thick", "the search is short and can miss the lowest arrangement, and the barriers have no image lowering or band bending", "the k-mesh is shifted to leave out the zone's centre, so states at a band's very edge aren't sampled; a negative barrier means that the Fermi level lies in the band, and its size is rough", "VASP supplied the band edges' small steps from the k-mesh to the true extrema, and the spin–orbit shift"], "caution": "Some of these results are doubtful; see the notes after them.", "electron_barrier_eV": 0.37, "hole_barrier_eV": 1.2, "hse06_band_gap_eV": 1.57, "interface_energy_J_per_m2": -1.75, "interface_energy_with_no_reservoir_J_per_m2": -1.6, "values_are": "means over the cells", "cells_without_a_result": 0, "barrier_standard_error_eV": 0.17, "barrier_standard_error_is": "from the difference between a cell's two interfaces", "chemical_potentials_against_the_elements_eV": {"Al": -0.27, "Sb": -0.27, "Yb": 0.0}, "cells": [{"contact_face": "(111)", "contact_strains_percent": [0.8, -3.0], "area_angstrom2": 57.3, "formula": "Al23Sb27Yb23", "electron_barrier_eV": 0.37, "hole_barrier_eV": 1.2, "interface_energy_J_per_m2": -1.75, "rough_electron_barriers_at_the_semiconductors_upper_and_lower_faces_from_the_field_in_its_middle_eV": [0.2, 0.55], "k_mesh": [4, 4, 1], "largest_force_eV_per_angstrom": 0.069, "relaxation_settled": true, "thickest_mixed_layer_angstrom": 6.2, "contact_atoms": 23, "contact_atoms_over_3.6_angstrom_from_the_semiconductors": 5, "structure_from_the_learned_potential": {"lattice_angstrom": [[4.37, 4.37, 0.0], [-8.74, 4.37, 0.0], [-2.599, -3.641, 40.928]], "species": ["Sb", "Sb", "Al", "Al", "Yb", "Yb", "Yb", "Sb", "Sb", "Sb", "Al", "Al", "Al", "Sb", "Sb", "Sb", "Al", "Al", "Al", "Sb", "Sb", "Sb", "Al", "Al", "Al", "Sb", "Sb", "Sb", "Al", "Al", "Al", "Sb", "Sb", "Sb", "Al", "Al", "Al", "Sb", "Sb", "Sb", "Al", "Al", "Al", "Sb", "Sb", "Sb", "Al", "Yb", "Yb", "Al", "Sb", "Al", "Sb", "Yb", "Yb", "Yb", "Sb", "Sb", "Yb", "Yb", "Yb", "Yb", "Yb", "Yb", "Yb", "Yb", "Yb", "Yb", "Yb", "Yb", "Yb", "Yb", "Yb"], "cartesian_positions_angstrom": [[-0.621, 4.983, -13.727], [-9.523, 2.821, -14.163], [-2.804, 3.024, -13.753], [2.102, 4.898, -13.22], [-4.292, 6.497, -11.183], [-0.115, 2.35, -11.376], [0.048, 6.527, -10.926], [-6.56, 4.412, -10.351], [2.212, 4.322, -10.189], [-2.197, 4.373, -10.004], [-8.687, 4.395, -8.572], [-0.0, 4.329, -8.435], [-4.397, 4.391, -8.445], [-4.383, 6.604, -6.984], [0.017, 2.143, -6.962], [-4.376, 2.18, -6.955], [-2.185, 2.185, -5.408], [-2.185, 6.555, -5.408], [2.185, 2.185, -5.408], [-2.185, 4.37, -3.863], [-6.555, 4.37, -3.863], [2.185, 4.37, -3.863], [-8.74, 4.37, -2.318], [0.0, 4.37, -2.318], [-4.37, 4.37, -2.318], [0.0, 2.185, -0.772], [-4.37, 2.185, -0.772], [-4.37, 6.555, -0.772], [-2.185, 6.555, 0.772], [-6.555, 6.555, 0.772], [-2.185, 2.185, 0.772], [-6.555, 4.37, 2.318], [2.185, 4.37, 2.318], [-2.185, 4.37, 2.318], [0.0, 4.37, 3.863], [-4.37, 4.37, 3.863], [0.0, 0.0, 3.863], [-4.37, 2.185, 5.408], [-4.37, 6.555, 5.408], [0.0, 2.185, 5.408], [-6.535, 6.625, 6.954], [-2.181, 2.148, 6.917], [-2.21, 6.522, 6.905], [-2.223, 4.325, 8.516], [2.262, 4.422, 8.707], [-6.566, 4.379, 8.54], [-4.339, 5.262, 9.945], [0.149, 2.267, 9.76], [-0.169, 6.453, 9.561], [-4.269, 7.791, 10.11], [-3.928, 3.986, 12.325], [-1.208, 4.074, 11.762], [0.303, 0.172, 12.572], [2.804, 1.983, 13.231], [-2.674, 1.015, 12.261], [-2.05, 6.579, 13.506], [0.142, 4.495, 14.919], [-4.604, 5.925, 16.059], [1.408, 3.557, 17.807], [0.259, 0.414, 15.952], [-5.902, 1.816, 17.473], [-2.862, 3.18, 15.472], [-4.845, 5.128, 19.099], [-2.125, 2.577, 19.692], [-2.915, -1.028, 21.774], [-8.934, 0.646, 22.875], [-5.613, 1.721, 21.23], [0.432, -0.1, 19.907], [-1.972, 2.437, 24.002], [-2.533, -1.452, 25.63], [4.452, 0.296, 27.123], [-5.628, 1.67, 25.022], [0.628, -0.179, 23.62]]}, "structure_relaxed_in_r2scan": {"lattice_angstrom": [[4.37, 4.37, 0.0], [-8.74, 4.37, 0.0], [-2.508, -4.221, 39.725]], "species": ["Sb", "Sb", "Al", "Al", "Yb", "Yb", "Yb", "Sb", "Sb", "Sb", "Al", "Al", "Al", "Sb", "Sb", "Sb", "Al", "Al", "Al", "Sb", "Sb", "Sb", "Al", "Al", "Al", "Sb", "Sb", "Sb", "Al", "Al", "Al", "Sb", "Sb", "Sb", "Al", "Al", "Al", "Sb", "Sb", "Sb", "Al", "Al", "Al", "Sb", "Sb", "Sb", "Al", "Yb", "Yb", "Al", "Sb", "Al", "Sb", "Yb", "Yb", "Yb", "Sb", "Sb", "Yb", "Yb", "Yb", "Yb", "Yb", "Yb", "Yb", "Yb", "Yb", "Yb", "Yb", "Yb", "Yb", "Yb", "Yb"], "cartesian_positions_angstrom": [[-0.625, 5.447, -13.521], [-9.726, 2.814, -13.812], [-2.801, 3.527, -13.352], [2.283, 5.444, -13.971], [-4.305, 6.431, -11.018], [-0.203, 2.254, -11.323], [0.138, 6.5, -10.789], [-6.573, 4.35, -10.308], [2.195, 4.265, -10.132], [-2.151, 4.351, -10.032], [-8.74, 4.353, -8.562], [0.071, 4.279, -8.427], [-4.387, 4.346, -8.475], [-4.37, 6.553, -6.969], [0.011, 2.105, -6.928], [-4.379, 2.15, -6.948], [-2.185, 2.185, -5.408], [-2.185, 6.555, -5.408], [2.185, 2.185, -5.408], [-2.185, 4.37, -3.863], [-6.555, 4.37, -3.863], [2.185, 4.37, -3.863], [-8.74, 4.37, -2.318], [0.0, 4.37, -2.318], [-4.37, 4.37, -2.318], [0.0, 2.185, -0.772], [-4.37, 2.185, -0.772], [-4.37, 6.555, -0.772], [-2.185, 6.555, 0.772], [-6.555, 6.555, 0.772], [-2.185, 2.185, 0.772], [-6.555, 4.37, 2.318], [2.185, 4.37, 2.318], [-2.185, 4.37, 2.318], [0.0, 4.37, 3.863], [-4.37, 4.37, 3.863], [0.0, 0.0, 3.863], [-4.37, 2.185, 5.408], [-4.37, 6.555, 5.408], [0.0, 2.185, 5.408], [-6.524, 6.61, 7.037], [-2.178, 2.074, 6.938], [-2.218, 6.594, 6.947], [-2.158, 4.321, 8.455], [2.205, 4.429, 8.849], [-6.536, 4.37, 8.677], [-4.149, 5.284, 10.068], [0.13, 2.185, 9.711], [-0.107, 6.537, 9.51], [-4.337, 7.794, 10.245], [-4.005, 3.788, 12.33], [-1.463, 4.164, 11.253], [0.202, 0.336, 12.611], [2.905, 1.942, 12.892], [-2.873, 0.87, 12.145], [-2.223, 6.462, 13.197], [-0.111, 4.698, 14.813], [-4.688, 6.1, 15.744], [1.412, 3.72, 17.41], [0.618, 0.43, 15.832], [-6.117, 1.71, 17.208], [-3.008, 3.204, 15.438], [-4.992, 5.03, 18.628], [-2.095, 2.63, 19.308], [-2.924, -1.098, 21.15], [-8.792, 0.702, 22.256], [-5.572, 1.757, 20.704], [0.374, -0.237, 19.532], [-1.944, 2.352, 23.262], [-2.258, -1.316, 24.728], [4.543, -0.099, 26.111], [-5.571, 1.505, 24.235], [0.872, -0.13, 23.089]]}}], "notes_on_the_results": {"notes": ["in cell 1 the two interfaces together are rich in the semiconductor's anions, as the search could choose among a face's endings and add atoms; a real contact with fewer to draw on could have another barrier", "Yb's 4f shell is in the valence; the metal's lattice, and so the strain energy that the interface energy rests on, depends on how that shell is treated", "a thin film of so reactive a metal may not keep the strain whose energy is taken out of the interface energy, and that strain energy is worth about 0.01 J/m², or under 1% of the interface energy", "in its cell the two crystals have mixed, so the interface isn't abrupt: the barrier there is that of the mixed layer found, and not of the contact's own crystal and face, and the interface energy includes the heat of that reaction, as far as this thin cell and short search let it go", "the search could add or remove atoms at the chemical potentials given, as if from a reservoir, and the interface energy includes what that gained; had the two crystals been their only source, with pure elements left over, the same cells would give −1.60 J/m², or less if those elements reacted in turn", "in cell 1 the thin contact has sheared, changed its structure or lost its order, as most atoms in its middle have left its crystal's sites, and the interface energy includes what that gained", "the learned potential has this contact's own cell up to 9% from r²SCAN's, so its choice of cells is less sure"]}, "run_times": ["structure search with the learned potential PET-MAD, 2 runs (73 to 100 atoms): 387 to 551 s each on 16 vCPUs (AMD EPYC).", "r²SCAN relaxation in our DFT code (73 atoms): 1,083 s on 16 vCPUs (AMD EPYC).", "r²SCAN single point in our DFT code (73 atoms): 772 s on 16 vCPUs (AMD EPYC).", "r²SCAN relaxation of the bulk contact, strained and unstrained, in our DFT code (1 atoms): 21 s on 4 vCPUs (AMD EPYC)."]}